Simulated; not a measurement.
{"material": "amorphous Ta₇₆Ti₁₄Si₁₀ oxide", "nominal_atomic_percent": {"O": 70.41, "Si": 2.96, "Ta": 22.49, "Ti": 4.14}, "how_its_cells_were_made": "The learned potential PET-MAD-S 1.6 cooled 6 melts of about 98 atoms (starting temperature 4300 to 4400 K) at 94 to 97 K/ps, with its pressure corrected to DFT's, to 45% of their starting temperature, and then to 300 K in a few ps. VASP, in r²SCAN+rVV10 without spin, then relaxed each glass's atoms and volume at 0 K. Springs kept the hot anions from pairing. So fast a quench leaves more disorder than a real glass has, and the composition may really crystallise or unmix.", "cell": "Number 5 of 6. One cell's values scatter about the glass's.", "atoms_in_the_cell": {"O": 69, "Si": 3, "Ta": 22, "Ti": 4}, "structure": {"method": "A learned potential's quench, last relaxed in r²SCAN+rVV10 by our DFT code.", "cubic_cell_side_angstrom": 11.083, "positions_angstrom": {"O": [[4.25, 10.03, 10.92], [6.59, 0.26, 6.53], [3.52, 4.07, 10.91], [2.68, 9.33, 8.67], [6.78, 10.44, 0.22], [1.91, 10.56, 0.9], [0.81, 0.07, 9.5], [0.99, 2.76, 1.18], [5.74, 4.46, 4.39], [10.41, 2.27, 10.37], [7.27, 2.43, 2.98], [3.02, 1.18, 2.5], [3.64, 4.33, 7.95], [9.04, 7.24, 8.69], [10.8, 6.24, 4.47], [9.52, 3.85, 3.95], [9.33, 8.48, 2.56], [0.62, 11.02, 6.95], [10.93, 2.64, 5.93], [9.83, 5.08, 6.74], [5.51, 11.08, 9.01], [8.07, 1.32, 8.89], [0.72, 9.74, 3.06], [2.49, 8.07, 0.12], [5.64, 2.35, 7.42], [7.3, 4.02, 10.95], [5.32, 1.97, 0.96], [0.47, 8.17, 9.05], [7.94, 7.06, 0.61], [1.01, 3.9, 3.81], [9.74, 10.37, 4.72], [3.76, 3.84, 2.63], [4.89, 6.34, 10.83], [9.22, 9.85, 7.67], [8.1, 1.64, 0.46], [10.6, 0.23, 1.17], [4.62, 6.94, 7.33], [1.39, 4.84, 6.53], [3.48, 5.6, 5.04], [3.54, 10.81, 6.75], [6.28, 8.58, 1.95], [1.51, 0.58, 4.67], [8.25, 10.67, 2.22], [9.15, 9.31, 10.73], [6.89, 8.84, 7.08], [6.93, 6.01, 9.31], [1.19, 5.54, 0.21], [2.69, 1.72, 10.8], [8.01, 5.92, 3.84], [3.14, 1.49, 8.33], [10.0, 4.17, 1.38], [8.88, 0.87, 6.25], [3.32, 6.24, 1.95], [6.84, 9.58, 4.57], [3.55, 9.25, 2.23], [10.47, 1.31, 3.47], [1.23, 3.62, 9.32], [6.08, 8.54, 9.63], [7.31, 6.16, 6.88], [7.72, 3.27, 5.74], [1.98, 7.45, 6.92], [7.94, 3.62, 8.3], [8.89, 8.16, 5.56], [5.02, 7.37, 3.88], [5.62, 11.05, 2.74], [3.76, 10.0, 4.47], [5.99, 5.42, 1.99], [2.61, 6.54, 9.13], [9.66, 4.68, 9.79]], "Si": [[5.67, 10.0, 10.19], [1.98, 7.89, 8.49], [3.07, 9.45, 0.71]], "Ta": [[3.02, 5.83, 6.82], [8.58, 5.43, 8.03], [5.28, 9.23, 3.54], [6.66, 5.74, 0.22], [4.51, 5.58, 3.35], [8.53, 2.71, 10.11], [3.04, 6.26, 0.09], [7.51, 4.0, 4.07], [2.39, 10.67, 3.35], [7.48, 1.98, 7.16], [10.83, 0.84, 5.54], [0.02, 4.17, 10.9], [0.85, 0.9, 0.03], [3.59, 2.56, 1.33], [9.31, 7.21, 4.07], [6.82, 1.0, 1.78], [2.97, 3.17, 9.25], [10.84, 3.1, 2.8], [8.08, 9.99, 6.01], [9.83, 8.84, 9.06], [7.92, 8.95, 1.16], [6.25, 7.38, 8.03]], "Ti": [[2.14, 10.94, 7.95], [4.91, 0.63, 7.46], [10.15, 10.52, 2.81], [0.03, 4.52, 5.46]]}}, "density": {"method": "The volume that VASP's r²SCAN+rVV10 gave after the learned potential's quench.", "known_error": "It was 4% from the measured density (root mean square) in 45 oxide glasses and dense films.", "g_per_cm3": 6.54}, "thermal_conductivity": {"method": "Calculated by the harmonic theory of Allen and Feldman, in r²SCAN+rVV10 without spin, by our plane-wave PAW DFT code. That relaxed the cell's atoms again at its volume, to 0.003 eV/Å, and found its force constants by perturbation theory, at 500 eV and Γ. They were interpolated to 4×4×4 wavevectors, with the long-ranged forces of the Born charges. A mode's diffusivity sums its couplings to the others by the heat flux, and we gave that sum's delta function a Gaussian's standard deviation of 1.1 meV, which is four spacings of the lower half of the modes. The modes have Bose–Einstein statistics, and the structure is frozen at every temperature. Anharmonicity, the long free paths of sound waves, any electrons' heat and a film's interfaces are left out.", "known_error": "It usually reads low, and it failed its check on films. For about 55 bulk oxide glasses at room temperature, it gave a median 0.8 of the measured value, and 0.65 to 1.1 for eight in ten. About a quarter of those were measured as diffusivities, which we multiplied by our own heat capacities. For 19 oxide and nitride films the median was 0.8 too, but that range was 0.5 to 1.6, and it predicted the changes between one laboratory's films no better than assuming none. In–Zn and In–Ga–Zn oxides read 0.45 to 0.75, and no oxide of Hf or Zr could be checked. Other temperatures are nearly unchecked, and the cold values can be much lower still, as Si₃N₄'s was at 100 K.", "at_300_k_w_per_m_k": 0.721, "along_x_y_and_z_at_300_k_w_per_m_k": [0.726, 0.739, 0.697], "by_temperature_w_per_m_k": {"100 K": 0.382, "150 K": 0.512, "200 K": 0.603, "250 K": 0.67, "300 K": 0.721, "400 K": 0.788, "500 K": 0.828, "600 K": 0.854}}, "dielectric_response": {"method": "Perturbation theory in r²SCAN+rVV10 by our DFT code, on a shifted 2×2×2 mesh, with the ions' part from the harmonic modes at Γ. One soft mode can dominate that part in a cell.", "known_error": "These weren't themselves checked against measurements. In 356 oxide cells both constants were a median 2% above those of a method in VASP, whose static constant erred by about 25% against measured oxides. That one was 1.6 to 1.8 times too high for five of nine films with much La or Zr, and only 0.4 to 0.6 of the four highest measured constants, those of Nb₂O₅, SrTa₂O₆, LaLuO₃ and a bismuth borate.", "electronic_dielectric_constant": 4.2, "static_dielectric_constant": 19.5, "mean_born_charges_e": {"O": -2.48, "Si": 3.9, "Ta": 6.29, "Ti": 5.28}}, "run_times": ["r²SCAN+rVV10 relaxation, perturbation theory with a field and Allen–Feldman sums in our DFT code (98 atoms): 528 s on 16 vCPUs (AMD EPYC)."]}